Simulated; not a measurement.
{"formula": "YCu3(OH)6Cl3", "space_group": "P-3m1", "property": "band gap", "method": {"name": "HSE06, without phonons or spin–orbit coupling", "program": "dft", "known_error": "In our tests on nine magnetic oxides of copper, HSE06's gap was always wider than the measured one, by 1.4 eV on average."}, "notes": ["Whether the gap is direct is judged in the zone of the magnetic cell, which is twice as large as the crystal's primitive cell and folds its bands.", "Excitations within a partly filled d shell can absorb light far below this gap.", "The remaining notes are on the crystal's structure and ground state.", "r²SCAN can choose the wrong magnetic order, or give one to a crystal that really has none."], "caution": "The crystal's structure or ground state is in some doubt; see the notes after the results.", "values": {"band_gap_eV": 3.97, "gap_type": "indirect, but nearly direct", "least_direct_gap_eV": 4.0, "sizes_of_the_largest_moments_within_atomic_spheres_μB": {"Cu": 0.77}}, "structure": {"cell": {"a": 6.765, "c": 5.587}, "sites": [["Y", "1a", 0, 0, 0], ["Cu", "3e", 0.5, 0, 0], ["O", "6i", 0.1915, 0.8085, 0.1321], ["H", "6i", 0.2071, 0.7929, 0.3037], ["Cl", "1b", 0, 0, 0.5], ["Cl", "2d", "1/3", "2/3", 0.6286]], "relaxed_in": "r²SCAN", "starting_structure": "a calculated one from the Open Quantum Materials Database"}, "ground_state": {"method": "r²SCAN", "program": "dft", "energy_above_hull_meV_per_atom": 0, "band_gap_eV": 1.56, "magnetic_order": "antiferromagnetic"}, "notes_on_the_results": {"notes": ["The remaining notes are on the crystal's structure and ground state.", "A non-collinear magnetic order, of which none was calculated, is likely to be lower.", "In its magnetic order, a distortion shifts atoms by up to 0.03 Å, which is averaged out in the structure that is given."]}, "run_times": {"this_property": ["HSE06 single point with band energies (38 atoms, 18 k-points, bands at 4 k-points, spin-polarised): 2.4 min on 16 vCPUs (AMD EPYC)."]}}